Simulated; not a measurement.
{"formula": "TlPaOS2", "space_group": "P4/mmm", "property": "band gap", "method": {"name": "HSE06, without phonons or spin–orbit coupling, but for the values that name the coupling", "program": "dft", "known_error": "In our three tests on gaps that end in an empty f level, HSE06 without spin–orbit coupling lay 0 to 1.1 eV above the measured optical gap."}, "notes": ["The change that spin–orbit coupling makes to the gap is from HSE06 made self-consistent with it.", "The remaining notes are on the crystal's structure and ground state.", "Few compounds of Pa have been made, so a missing competing phase is likelier than usual."], "structure": {"cell": {"a": 5.363, "c": 4.183}, "sites": [["Tl", "1a", 0, 0, 0], ["Pa", "1d", 0.5, 0.5, 0.5], ["O", "1c", 0.5, 0.5, 0], ["S", "2e", 0, 0.5, 0.5]], "relaxed_in": "r²SCAN", "starting_structure": "a calculated one from the Alexandria database"}, "values": {"band_gap_eV": 2.3, "gap_type": "indirect", "valence_top_at": "Z", "conduction_bottom_at": "M", "least_direct_gap_eV": 2.35, "least_direct_gap_at": "M", "band_gap_with_spin_orbit_eV": 1.99, "least_direct_gap_with_spin_orbit_eV": 2.07}, "ground_state": {"method": "r²SCAN", "program": "dft", "energy_above_hull_meV_per_atom": 0, "band_gap_eV": 1.62, "band_gap_with_spin_orbit_eV": 1.34, "magnetic_order": "none"}, "run_times": {"this_property": ["HSE06 single point with band energies, 2 runs (5 atoms): 16 s (36 k-points, bands at 2 k-points) and 36 s (108 k-points, bands at 3 k-points) on 16 vCPUs (Intel Xeon).", "HSE06+SOC single point with band energies (5 atoms, 36 k-points, bands at 2 k-points): 83 s on 16 vCPUs (Intel Xeon).", "Together these used 36 vCPU-minutes."]}}